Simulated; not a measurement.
{"fragment": "H2", "formula": "H2", "covered_by": "PhEt*, 3 in the cell, or 1.8 a nm²", "abbreviations": {"PhEt": "ethylbenzene, C8H10"}, "face": "Mo(321)", "about": "Part of a network of reactions for the thermal atomic layer deposition of Mo on itself. The slab was cut from the crystal at rev-vdW-DF2's lattice (a = 3.149 Å), and is 8.2 Å thick, with its lowest 45% of atoms held. It has narrow (110) terraces, between close-packed steps. In rev-vdW-DF2's tests of this slab with Cl, CO and an adatom, a finer k-mesh than the energies' moved an energy of adsorption by up to 0.02 eV (0.9%), a wider cell (where the site was the same) by 0.010 eV (0.5%), and more held layers by 0.007 eV (0.4%), where the percentages are of those energies' mean size.", "method": "Plane-wave PAW DFT in our DFT code. rev-vdW-DF2 made the structures and vibrations, from starts that learned potentials proposed, and r²SCAN+rVV10, optB88-vdW and RPBE are single points on those structures. optB88-vdW is close kin to rev-vdW-DF2, so their agreement shows little. RPBE has no dispersion, so it binds large fragments too weakly, to the slab and to each other. A star marks what is adsorbed. Energies are electronic, with no zero-point energy unless they say so. PET-MAD ran with D3 dispersion. The slab is Mo99, with its lowest 45 atoms held, in a cell of 1.67 nm² by 27.5 Å, with a dipole correction. Its k-mesh is 2×2 shifted for structures and 2×2 shifted for energies, which are extrapolated from a Gaussian smearing of 0.2 eV. Each energy had a search for lower electronic states. rev-vdW-DF2's also tested for a magnet, and the other methods have spin only where it found one. In a bond or a structure the slab's atoms are marked (s) and the layer's (l), and z is from the slab's highest atom under the layer alone. Atoms count as bonded within 1.22 times the sum of their covalent radii plus 0.1 Å, and hollows of different stacking aren't told apart. Wavenumbers are with the slab held still, so by the reduced mass the stretch of a bond to one of its atoms is too low, by up to about half where that atom is much the lighter. The layer is held still too, so the stretch of a heavy atom's bond to one of its light atoms can be several times too low. The layer's copies are spectators, and whatever the equation names is added to them. Every structure has that same count, which stay whole on the slab but are arranged anew, and its energy is taken against the layer alone, as its own search arranged it, which needn't be the lowest way. What is added can squeeze the spectators into the rest of a small cell, which can cost more than on a wide face at this coverage. Only a metal atom that is added, bare or in a complex, may bond to spectators, and not if one of its ligands is their like. Any other bond to one counts as another species, and so as another step. Whether such a layer would form, or last at a process's temperature, isn't tested here.", "the_layer_alone_in_rev-vdW-DF2": {"copies_by_their_bonds": {"C to 1 Mo (×2); C to 2 Mo (×4)": 3}}, "known_errors": ["Against 9 binding energies of H, O and small molecules on Ru, Rh and Ir, derived from measurements, the mean absolute error was 0.33 eV (29% of the mean size) in rev-vdW-DF2, 0.49 (43%) in r²SCAN+rVV10, 0.33 (29%) in optB88-vdW and 0.29 (25%) in RPBE. In rev-vdW-DF2, all of them were too strong. RPBE's error is mostly that of NH₃ and two alkanes, which it binds too weakly or not at all. In rev-vdW-DF2, 7 differences between them of over 0.2 eV (0.61 on average) were 25% off, and 100% had the right sign. So rev-vdW-DF2 missed our pass mark (0.2 eV and 25%, with differences under 50% off and 85% right in sign). Trends between faces are barely tested. No measured case had a halogen, a precursor or a large ligand, or was on Mo or a compound.", "That check is of clean faces. Among spectators only two values were checked, water's binding among O on Ru and CO's barrier to burning among O on Rh (with 0.44 of a layer, against the measured 0.5), and the mean absolute error was 0.18 eV (20% of the mean size) in rev-vdW-DF2, 0.33 (37%) in r²SCAN+rVV10, 0.18 (21%) in optB88-vdW and 0.27 (30%) in RPBE. These are too few for a pass.", "A lower arrangement may exist. A fragment that is no step's reactant has seldom had such a start.", "Of 161 random states and tops on covered faces, a search twice as long from another seed found one lower by over 0.1 eV for 29 (18%), by 1.12 eV at most, and only a higher one for 25. It found one for 1 of the 2 that had none.", "In 14 random cases with no spin in the narrower cells, VASP's r²SCAN+rVV10 gave the saddles' heights over their two ends within 0.008 eV of this program's on average (1.0% of their mean size), and 0.04 eV at worst."], "search": "The learned potential PET-MAD relaxed 56 starts, and then 48 changes to the lowest. The starts brought the free molecule down onto the layer or into a hole in it, or took its poses from the clean face, so a lower form may lie behind a barrier. Some were set aside, as it broke up (7 starts). Another learned potential relaxed the lowest again. DFT relaxed 5 of the proposed structures.", "reaction": "H2(g) → H2*", "its_energy_eV": {"covered": {"rev-vdW-DF2": -0.32, "r²SCAN+rVV10": -0.42, "optB88-vdW": -0.27, "RPBE": 0.0, "range": "0.42 eV, 166% of their mean size (0.15 eV without RPBE)", "signs": "too near zero to tell"}, "clean": {"rev-vdW-DF2": -0.44, "r²SCAN+rVV10": -0.57, "optB88-vdW": -0.41, "RPBE": -0.27}}, "rise_from_the_clean_face_eV": {"rev-vdW-DF2": 0.12, "r²SCAN+rVV10": 0.15, "optB88-vdW": 0.14, "RPBE": 0.27, "range": "0.15 eV, 88% of their mean size (0.03 eV without RPBE)", "signs": "agree"}, "entrance": "PET-MAD pressed the molecule through the layer onto the slab and lifted it off in several ways, and DFT relaxed only the highest point of the lowest one or two, with the height of its centre held and springs that keep its bonds from stretching far, which can raise it. A point whose layer then moved by over 0.8 Å is passed over, so the easiest way in may be lower. It lay 6.0 Å from the slab, and at 0.02 eV against the free molecule in rev-vdW-DF2. So no clear barrier over the gas was seen, but the potential may hide one further in. The layer moved by up to 0.4 Å in that relaxation, so a point further in may lie higher.", "in_rev-vdW-DF2": {"bonded": "H to 1 Mo (×2)", "bonded_on_the_clean_face": "H to 1 Mo (×2)", "bonds_to_the_slab_Å": {"H1–Mo(s)": [1.89], "H2–Mo(s)": [1.88]}, "own_bonds_Å": {"H1–H2": 0.91}, "bader_charge_e": -0.21, "bader_charges_e": {"H1": -0.07, "H2": -0.14}, "work_function_eV": {"the_layer_alone": 3.42, "with_it": 3.4}, "wavenumbers_cm-1": "242 345 525 847 1554 2170", "to_the_nearest_spectators_Å": ["H2–H(l) 2.39", "H2–H(l) 2.43", "H1–H(l) 2.51"], "structure_Å": "H1 0.00 0.00 0.62; H2 -0.66 0.48 1.01; Mo(s) -0.88 0.87 -0.81; H(l) 0.74 2.12 2.03; H(l) -2.43 -0.92 1.91; H(l) 0.02 -1.41 2.69"}, "notes": ["Some of the clean face's values are from a cell of another width."], "doubts": ["Some of these results are doubtful; see the notes after them."], "notes_on_the_results": {"doubts": ["On PET-MAD 7 of 56 starts of H2* broke up, so it may split where it reaches the slab, as most of those starts put it in a ready hole in the layer. Its state is only the lowest that stayed whole.", "On PET-MAD 8 of 40 starts of H2* on the clean face broke up, so it may split as it lands. Its state is only the lowest that stayed whole."]}, "run_times": ["a search for a fragment's layers with the learned potential PET-MAD (225 atoms): 5,498 s on 16 vCPUs (AMD EPYC).", "anneals by molecular dynamics, and relaxations with a learned potential, and not DFT (153 atoms): 69 s on one shared H100.", "relaxations with a learned potential, and not DFT, 2 runs (153 to 155 atoms): 1 to 2 s each on one shared H100.", "rev-vdW-DF2 relaxation of a slab in our DFT code, 9 runs (153 to 155 atoms): 315 to 698 s each on 16 vCPUs (AMD EPYC, Intel Xeon).", "rev-vdW-DF2 single point on a slab in our DFT code, with a search for lower electronic states, 4 runs (153 to 155 atoms): 94 to 1,518 s each on 16 vCPUs (AMD EPYC, Intel Xeon).", "a search for a fragment's poses with the learned potential PET-MAD (101 atoms): 301 s on 16 vCPUs (Intel Xeon).", "a search for a fragment's poses among spectators with the learned potential PET-MAD (155 atoms): 1,815 s on 16 vCPUs (Intel Xeon).", "r²SCAN+rVV10 single point on a slab in our DFT code, with a search for lower electronic states, 3 runs (153 to 155 atoms): 359 to 753 s each on 16 vCPUs (AMD EPYC, Intel Xeon).", "optB88-vdW single point on a slab in our DFT code, with a search for lower electronic states, 3 runs (153 to 155 atoms): 66 to 80 s each on 16 vCPUs (AMD EPYC).", "RPBE single point on a slab in our DFT code, with a search for lower electronic states, 3 runs (153 to 155 atoms): 64 to 195 s each on 16 vCPUs (AMD EPYC, Intel Xeon).", "rev-vdW-DF2 force constants of an adsorbate by finite differences in our DFT code (155 atoms): 883 s on 16 vCPUs (Intel Xeon).", "rev-vdW-DF2 relaxation with a molecule's height held in our DFT code, with the learned potential PET-MAD choosing the steps (155 atoms): 284 s on 16 vCPUs (Intel Xeon)."]}